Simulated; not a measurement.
{"formula": "AgPuBr6", "space_group": "C2/m", "property": "relaxed structure and formation energy", "method": {"name": "r²SCAN+rVV10", "program": "dft", "known_error": "On compounds of Pa to Cm in our tests, with or without rVV10, it missed over 50 measured formation enthalpies by 0.07 to 0.08 eV per atom and 147 volumes by 2.2% on average."}, "notes": ["A learned potential took the relaxation's first steps, and DFT finished it. No distortion of lower symmetry was looked for, except any that an order of spins or orbitals brings, so the crystal may be unstable against one.", "The values with spin–orbit coupling rest on a further run, with no atom moved and the spins started along c. All the others leave it out. With Pa to Cm we haven't tested the coupling's effect on the formation energy against measurement, and it can differ much between functionals and between programs.", "The hull is built from a list of measured and predicted phases of these elements, in the same method. Most of those were relaxed by a learned potential and then loosely by DFT, which in a few left the potential's cell as it was.", "In our tests the cohesive energies of 22 transition metals missed by 0.4 eV per atom on average, and a compound carries its elements' errors in proportion.", "In our tests the cohesive energies of Th to Cm missed by up to 1 eV per atom.", "The density takes Pu's mass number as 244.", "A label such as Br1 counts that element's sites, in the structure's order.", "The formation energy is relative to fcc Ag, distorted δ-Pu (not its usual form, antiferromagnetic in r²SCAN+rVV10, unlike the real metal) and solid Br₂.", "Our list of phases has no other structure of this formula, so none was compared.", "A partly filled 5f shell has several states in r²SCAN, and a calculation can end in one that is up to 0.1 eV per atom above the lowest, with another gap and another ranking of the magnetic orders.", "The moments on plutonium are the spins alone, without the orbital moment, which opposes the spin and is usually as large or larger. The real moments on plutonium, and their order, may be quite different, or they may vanish. With five 5f electrons plutonium's real moment is about 1 μB at most, and with six it is zero, so a larger spin here doesn't mean a larger real moment.", "Plutonium has no stable isotope, so this crystal is radioactive.", "Its gap is called direct or indirect in the zone of the magnetic cell, which is 4 times as large as the crystal's primitive cell and folds its bands. r²SCAN puts the filled 5f levels of plutonium too high and the empty ones too low, so the real gap may be much wider than r²SCAN's, as it was by 1.5 to 2 eV in our tests of three dioxides.", "r²SCAN+rVV10 can choose the wrong magnetic order, or give one to a crystal that really has none."], "caution": "Some of these results are doubtful; see the notes after them.", "structure": {"cell": {"a": 6.837, "b": 11.505, "c": 6.872, "beta": 113.26}, "sites": [["Ag", "2a", 0, 0, 0], ["Pu", "2d", 0, 0.5, 0.5], ["Br", "4i", 0.2663, 0, 0.7362], ["Br", "8j", 0.2356, 0.1696, 0.2401]], "relaxed_in": "r²SCAN+rVV10", "before_relaxation": {"source": "a calculated one from the Alexandria database", "space_group": "C2/m", "cell": {"a": 7.095, "b": 12.809, "c": 7.088, "beta": 114.59}, "sites": [["Ag", "2a", 0, 0, 0], ["Pu", "2d", 0, 0.5, 0.5], ["Br", "4i", 0.2769, 0, 0.7244], ["Br", "8j", 0.2446, 0.1527, 0.2449]]}}, "values": {"formation_energy_eV_per_atom": -1.076, "energy_above_hull_meV_per_atom": 30, "cohesive_energy_eV_per_atom": 3.05, "band_gap_eV": 0.35, "gap_is_direct": false, "least_direct_gap_eV": 0.47, "density_g_per_cm3": 5.56, "volume_Å3_per_atom": 31.04, "magnetic_order": "antiferromagnetic", "kind_of_order_is_decided_in_this_method": true, "net_moment_μB_per_formula_unit": 0.0, "formation_energy_with_spin_orbit_eV_per_atom": -1.087, "band_gap_with_spin_orbit_eV": 0.34, "dimensions_of_bonding": 2, "is_polar": false, "nearest_neighbours_Å": {"Ag–Br": 2.65, "Pu–Br": 2.69}, "neighbours": {"Ag": "6 Br (4 at 2.65 and 2 at 3.03 Å) [AgBr₆ octahedron, uneven bonds, angles 85 to 95°]", "Pu": "6 Br (2 at 2.69 and 4 at 2.78 Å) [PuBr₆ octahedron]", "Br1": "1 Pu at 2.69 Å and 1 Ag at 3.03 Å", "Br2": "1 Ag at 2.65 Å and 1 Pu at 2.78 Å"}, "shortest_distances_of_other_pairs_Å": {"Ag–Pu": 3.77}, "lowest_mixture_of_other_formulas": [{"formula": "PuBr4", "space_group": "C2/c", "share_of_atoms": 0.625, "formation_energy_eV_per_atom": -1.583, "structure_is_by_analogy": true}, {"formula": "Ag3Br4", "space_group": "C2/m", "share_of_atoms": 0.292, "formation_energy_eV_per_atom": -0.397, "structure_is_by_analogy": true}, {"formula": "Br2", "share_of_atoms": 0.083}], "energy_above_that_mixture_meV_per_atom": 30}, "notes_on_the_results": {"notes": ["Through its 6 Br, Ag shares edges with 2 Pu, and corners with 2 Pu. Through its 6 Br, Pu shares edges with 2 Ag, and corners with 2 Ag.", "The strongest bonds, judged by their lengths, form layers, and the shortest contact between those is Br–Br at 3.80 Å.", "Spin–orbit coupling changes the gap by at most a third, and on average narrows the direct gaps by under a third of the least one, so the bands are taken not to be inverted by it. Its band edges weren't searched for again with spin–orbit coupling, so its gap with that may be too wide.", "A run with spin–orbit coupling can settle in several states, so it was started both afresh and from the saved density of a run without the coupling. The start from the density gives the values with the coupling, since it ended 183 meV per Pu atom below the fresh start, which had a gap of 0.06 eV. These starts can't rule out a still lower state. Each run that read the density was on the DFT code, and its time includes a repeat of the run that saved it."]}, "run_times": {"relaxation_and_ground_state": ["The learned potential PET-OMat, first guess at the structure, which DFT may not use (8 atoms): 11 s on 4 vCPUs (AMD EPYC).", "r²SCAN+rVV10 single point, 4 runs (8 atoms, spin-polarised): from 62 s (4×4×4 k-mesh, light settings) to 1.9 min (36 k-points) on 4 vCPUs (Intel Xeon), summing to 5.5 min.", "r²SCAN+rVV10 single point, 10 runs (spin-polarised): from 23 s (16 atoms, 30 k-points, light settings) to 2.3 min (16 atoms, 32 k-points, light settings) on 16 vCPUs (Intel Xeon), summing to 9.3 min.", "r²SCAN+rVV10 relaxation, 6 runs (spin-polarised): from 73 s (8 atoms, 84 k-points, 2 steps) to 7.3 min (32 atoms, 48 k-points, 2 steps) on 16 vCPUs (Intel Xeon), summing to 17 min.", "r²SCAN+rVV10 single point with band energies, 3 runs (32 atoms, spin-polarised): from 2.7 min (16 k-points, bands at 11 k-points) to 5.7 min (48 k-points, bands at 52 k-points) on 16 vCPUs (Intel Xeon), summing to 14 min.", "r²SCAN+rVV10+SOC single point with band energies (32 atoms, 16 k-points, bands at 11 k-points): 41 min on 32 vCPUs (Intel Xeon).", "r²SCAN+rVV10+SOC single point with band energies (32 atoms, 16 k-points, bands at 11 k-points): 19 min on 16 vCPUs (Intel Xeon).", "Together these used 38 vCPU-hours."]}}